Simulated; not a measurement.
{"formula": "Y2Ni5Cu5", "space_group": "Pmmm", "property": "plasma frequency and Fermi velocity", "method": {"name": "r²SCAN", "program": "The DFT code and BoltzTraP2 26.3.1", "known_error": "In our tests on 28 metals, its plasma frequencies missed the measured ones by 13% in the median and were mostly too high, most of all in the magnets Fe and FeSn, at 1.7 and 2.6 times the measured."}, "notes": ["BoltzTraP2 interpolated the bands from 539 irreducible k-points. The sums over the Fermi surface are at 300 K, without spin–orbit coupling. The plasma frequency is Drude's, unscreened. All electrons are taken to have one mean free path λ, which isn't calculated. Correlations that make electrons heavier are left out."], "structure": {"cell": {"a": 3.989, "b": 4.901, "c": 8.446}, "sites": [["Y", "1a", 0, 0, 0], ["Y", "1g", 0, 0.5, 0.5], ["Ni", "1d", 0.5, 0, 0.5], ["Ni", "2q", 0, 0, 0.3386], ["Ni", "2r", 0, 0.5, 0.1654], ["Cu", "1f", 0.5, 0.5, 0], ["Cu", "4v", 0.5, 0.2494, 0.2514]], "relaxed_in": "r²SCAN", "starting_structure": "a calculated one from the Open Quantum Materials Database"}, "values": {"plasma_frequency_eV": 3.97, "rms_fermi_velocity_1e5_m_per_s": 4.79, "resistivity_times_mean_free_path_1e-16_ohm_m2": 15.8, "lowest_plasma_frequency_eV": 3.83, "highest_plasma_frequency_eV": 4.08, "resistivity_times_mean_free_path_along_best_axis_1e-16_ohm_m2": 15.3, "resistivity_times_mean_free_path_along_worst_axis_1e-16_ohm_m2": 16.2}, "ground_state": {"method": "r²SCAN", "program": "dft", "energy_above_hull_meV_per_atom": 0, "magnetic_order": "none"}, "notes_on_the_results": {"notes": ["The plasma frequency is 4.08 eV along b, 3.99 along c and 3.83 along a, with a root mean square of 3.97. On their own k-mesh, these sums have 0.36 states per eV and atom at the Fermi level.", "The resistivity times λ is 15.3 × 10⁻¹⁶ Ω m² along b, 16.0 along c and 16.2 along a, with a harmonic mean of 15.8."]}, "run_times": {"this_property": ["r²SCAN single point with band energies, 5 runs (12 atoms, 280 k-points): from 10 s (bands at 224 k-points) to 22 s (bands at 320 k-points) on 16 vCPUs (AMD EPYC), summing to 84 s.", "BoltzTraP2, band interpolation and Boltzmann transport, 3 runs (12 atoms, 9 bands): from 6 s (92 irreducible k-points) to 9 s (539 irreducible k-points) on 4 vCPUs (AMD EPYC), summing to 22 s.", "Together these used 24 vCPU-minutes."]}}